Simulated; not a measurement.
{"material": "PtBi on AlN(0001)", "family": "contacts to nitride semiconductors", "design": {"semiconductor": "AlN", "face": "(0001)", "contact": "PtBi"}, "name": "PtBi on AlN(0001)", "semiconductor": "AlN", "semiconductor_face": "(0001)", "contact": "PtBi", "contact_structure": "relaxed from COD 9008911", "contact_space_group": "P6_3/mmc", "spin": "none, so any magnetic order is left out", "terminating_element": null, "segregated_element": null, "method": "Periodic cells of alternating semiconductor and contact, each with two interfaces and its own orientation of the contact, which takes the strain. The learned potential PET-MAD chose each cell's endings and arrangement. Our DFT code then relaxed all but the semiconductor's middle in r²SCAN (PAW, 480 eV). A barrier joins r²SCAN's Fermi level to the bulk's HSE06 band edges through the electrostatic potential in that middle, with spin–orbit coupling in the valence edge. It is the named face's, and the interface energy is the mean of that face's and the opposite one's. The interface energy is against the bulk semiconductor and the strained contact, whose strain energy is the learned potential's, at the chemical potentials given, which are in the middle of any range that is left free, and against the pure element for any added atoms. That with no reservoir has each cell at the potentials that favour it least, of those that the two crystals allow. A relaxation has settled once its forces are under 0.12 eV/Å and the next step promises under 0.03 eV, or once they are under 0.35 eV/Å and two steps have gained under 0.03 eV.", "check_against_measurements": {"summary": "This method failed its comparison with measurements on such contacts. Against published electron barriers of 13 contacts on GaN and AlN, it was 1.16 eV off (root mean square), though studies of n-type and p-type layers differ by more than that among themselves. Within one study, the difference between two contacts was 1.00 eV off, which is worse than the 0.42 eV of predicting none. AlGaN₂, BN, most compounds and interface energies are unchecked. That comparison came before the search was made to favour stoichiometric faces, and a rerun of most of its cases was still worse than predicting none. The calculated gaps of GaN and AlN are 3.15 and 5.61 eV, against a measured 3.43 (Liu et al., MRS Proceedings) and 6.02 (Physical Review B 82, 075208, 2010). So these values are this method's, and aren't known to be a real contact's.", "properties": {}}, "notes": ["on this polar face the barrier is rough, as the potential's slope in the semiconductor's middle is followed in a straight line to the face", "every interface is clean and at 0 K; the search lets the outer 3 to 4 Å of each crystal mix, which for a reactive metal can take up most or all of the contact, as that may be only 11 Å thick", "the search is short and can miss the lowest arrangement, and the barriers have no image lowering or band bending", "the k-mesh is shifted to leave out the zone's centre, so states at a band's very edge aren't sampled; a negative barrier means that the Fermi level lies in the band, and its size is rough", "VASP supplied the band edges' small steps from the k-mesh to the true extrema, and the spin–orbit shift", "in choosing the cells, any more or less N than a stoichiometric face has was priced at whichever end of the semiconductor's range of chemical potentials favours it least", "the search could add or remove outer atoms, so the element that meets the contact needn't be the one that usually ends this face"], "electron_barrier_eV": 2.85, "hole_barrier_eV": 2.76, "hse06_band_gap_eV": 5.61, "interface_energy_J_per_m2": 1.91, "interface_energy_with_no_reservoir_J_per_m2": 1.97, "values_are": "means over the cells", "cells_without_a_result": 0, "barrier_standard_error_eV": 0.14, "barrier_standard_error_is": "from the 0.27 eV by which such a contact's cells usually scatter", "chemical_potentials_against_the_elements_eV": {"Al": -1.63, "N": -1.63, "Pt": -0.28, "Bi": -0.28}, "cells": [{"contact_face": "(10-10)", "contact_strains_percent": [6.4, -3.0], "area_angstrom2": 50.1, "formula": "Al54Bi16N54Pt18", "electron_barrier_eV": 2.97, "hole_barrier_eV": 2.64, "interface_energy_J_per_m2": 1.99, "rough_electron_barrier_at_the_opposite_face_eV": 3.52, "k_mesh": [6, 4, 1], "largest_force_eV_per_angstrom": 0.11, "relaxation_settled": true, "thickest_mixed_layer_angstrom": 0.0, "contact_atoms": 34, "contact_atoms_over_3.6_angstrom_from_the_semiconductors": 23, "structure_from_the_learned_potential": {"lattice_angstrom": [[-4.659, 2.69, 0.0], [-4.659, -8.069, 0.0], [0.58, 2.177, 38.319]], "species": ["Pt", "Pt", "Pt", "Pt", "Bi", "Bi", "Bi", "Pt", "Bi", "N", "N", "N", "N", "N", "N", "Al", "Al", "Al", "Al", "Al", "Al", "N", "N", "N", "N", "N", "N", "Al", "Al", "Al", "Al", "Al", "Al", "N", "N", "N", "N", "N", "N", "Al", "Al", "Al", "Al", "Al", "Al", "N", "N", "N", "N", "N", "N", "Al", "Al", "Al", "Al", "Al", "Al", "N", "N", "N", "N", "N", "N", "Al", "Al", "Al", "Al", "Al", "Al", "N", "N", "N", "N", "N", "N", "Al", "Al", "Al", "Al", "Al", "Al", "N", "N", "N", "N", "N", "N", "Al", "Al", "Al", "Al", "Al", "Al", "N", "N", "N", "N", "N", "N", "Al", "Al", "Al", "Al", "Al", "Al", "N", "N", "N", "N", "N", "N", "Al", "Al", "Al", "Al", "Al", "Al", "Pt", "Pt", "Pt", "Pt", "Pt", "Bi", "Bi", "Bi", "Bi", "Pt", "Pt", "Pt", "Pt", "Bi", "Bi", "Bi", "Bi", "Pt", "Pt", "Pt", "Pt", "Bi", "Bi", "Bi", "Bi"], "cartesian_positions_angstrom": [[-3.676, 1.561, -14.729], [-3.665, -3.755, -14.843], [-6.004, -2.386, -14.804], [-1.37, 0.206, -14.711], [-7.86, -2.902, -12.705], [-4.347, -2.279, -12.543], [-6.325, -5.621, -12.492], [-2.986, 0.112, -12.359], [-5.341, 1.396, -12.266], [-7.762, -2.693, -10.293], [-0.035, -0.054, -10.264], [-4.658, -2.683, -10.246], [-1.528, -2.64, -10.224], [-3.107, -0.01, -10.184], [-6.222, -5.395, -10.205], [-3.073, -3.575, -9.728], [-4.654, -6.311, -9.705], [-6.21, -3.584, -9.695], [-4.68, -0.88, -9.652], [-3.132, 1.781, -9.647], [-1.582, -0.896, -9.554], [-3.102, -3.591, -7.802], [-4.653, -6.288, -7.797], [-6.208, -3.587, -7.793], [-4.659, -0.899, -7.754], [-3.114, 1.793, -7.753], [-1.561, -0.889, -7.694], [-7.762, -2.691, -7.196], [-6.206, -5.382, -7.19], [-4.653, -2.697, -7.187], [-1.56, -2.701, -7.166], [-4.656, -8.063, -7.151], [-3.12, 0.006, -7.141], [-6.207, -5.38, -5.286], [-3.105, -5.382, -5.29], [-4.658, -2.696, -5.283], [-1.557, -2.697, -5.269], [-3.113, 0.003, -5.254], [0.002, 0.004, -5.262], [-3.103, 1.797, -4.676], [-4.657, -6.273, -4.679], [-6.212, -3.588, -4.687], [-3.108, -3.591, -4.681], [-4.663, -0.903, -4.678], [-1.555, -0.899, -4.68], [-3.106, 1.793, -2.781], [-4.659, -6.276, -2.781], [-6.212, -3.586, -2.781], [-3.106, -3.586, -2.781], [-4.659, -0.897, -2.781], [-1.553, -0.897, -2.781], [-6.212, -5.38, -2.193], [-3.106, -5.38, -2.193], [-4.659, -2.69, -2.193], [-1.553, -2.69, -2.193], [-3.106, 0.0, -2.193], [0.0, 0.0, -2.193], [-6.212, -5.38, -0.294], [-3.106, -5.38, -0.294], [-4.659, -2.69, -0.294], [-1.553, -2.69, -0.294], [-3.106, 0.0, -0.294], [0.0, 0.0, -0.294], [-3.106, 1.793, 0.294], [-4.659, -6.276, 0.294], [-6.212, -3.586, 0.294], [-3.106, -3.586, 0.294], [-4.659, -0.897, 0.294], [-1.553, -0.897, 0.294], [-3.106, 1.793, 2.193], [-4.659, -6.276, 2.193], [-6.212, -3.586, 2.193], [-3.106, -3.586, 2.193], [-4.659, -0.897, 2.193], [-1.553, -0.897, 2.193], [-6.212, -5.38, 2.781], [-3.106, -5.38, 2.781], [-4.659, -2.69, 2.781], [-1.553, -2.69, 2.781], [-3.106, 0.0, 2.781], [0.0, 0.0, 2.781], [-6.209, -5.377, 4.68], [-3.107, -5.38, 4.688], [-4.657, -2.691, 4.692], [-1.555, -2.692, 4.68], [-3.107, -0.0, 4.688], [0.0, 0.003, 4.689], [-3.099, 1.797, 5.259], [-4.661, -6.27, 5.271], [-6.214, -3.587, 5.268], [-3.102, -3.588, 5.273], [-4.665, -0.895, 5.268], [-1.552, -0.902, 5.26], [-7.75, -6.268, 7.164], [-1.548, -0.905, 7.166], [-4.671, -0.889, 7.178], [-6.215, -3.586, 7.178], [-4.667, -6.266, 7.19], [-3.096, -3.593, 7.19], [-3.101, 0.003, 7.717], [-9.31, -5.384, 7.719], [-4.657, -2.691, 7.735], [-7.763, -2.698, 7.767], [-6.217, -5.364, 7.774], [-1.559, -2.681, 7.784], [-3.097, -0.005, 9.608], [-4.644, -2.689, 9.631], [-9.291, -5.389, 9.628], [-7.783, -2.734, 9.708], [-6.217, -5.346, 9.737], [-1.57, -2.664, 9.751], [-4.646, -0.901, 10.23], [-4.705, -6.316, 10.238], [-1.536, -0.834, 10.279], [-3.092, 1.75, 10.292], [-3.12, -3.624, 10.308], [-6.163, -3.539, 10.35], [-1.833, 0.639, 12.415], [-6.565, -2.152, 12.536], [-4.315, -3.595, 12.537], [-4.257, 1.864, 12.55], [-4.134, -0.864, 12.612], [-4.18, -6.211, 13.523], [-1.864, -2.202, 13.636], [-3.016, 1.225, 15.066], [-5.411, -2.875, 15.106], [-5.356, -5.546, 16.162], [-3.047, -1.496, 16.171], [-7.716, -4.193, 16.199], [-5.368, -0.139, 16.218], [-3.044, -4.186, 17.388], [-0.71, -0.165, 17.389], [-6.533, -4.879, 18.698], [-4.192, -0.837, 18.716], [-1.868, 0.517, 19.929], [-4.208, -3.533, 19.924], [-4.193, 1.872, 19.928], [-6.534, -2.185, 19.915], [-4.203, -6.209, 21.182], [-1.868, -2.196, 21.071], [-3.062, 1.141, 22.434], [-5.399, -2.89, 22.415]]}, "structure_relaxed_in_r2scan": {"lattice_angstrom": [[-4.659, 2.69, 0.0], [-4.659, -8.069, 0.0], [0.59, 2.228, 38.319]], "species": ["Pt", "Pt", "Pt", "Pt", "Bi", "Bi", "Bi", "Pt", "Bi", "N", "N", "N", "N", "N", "N", "Al", "Al", "Al", "Al", "Al", "Al", "N", "N", "N", "N", "N", "N", "Al", "Al", "Al", "Al", "Al", "Al", "N", "N", "N", "N", "N", "N", "Al", "Al", "Al", "Al", "Al", "Al", "N", "N", "N", "N", "N", "N", "Al", "Al", "Al", "Al", "Al", "Al", "N", "N", "N", "N", "N", "N", "Al", "Al", "Al", "Al", "Al", "Al", "N", "N", "N", "N", "N", "N", "Al", "Al", "Al", "Al", "Al", "Al", "N", "N", "N", "N", "N", "N", "Al", "Al", "Al", "Al", "Al", "Al", "N", "N", "N", "N", "N", "N", "Al", "Al", "Al", "Al", "Al", "Al", "N", "N", "N", "N", "N", "N", "Al", "Al", "Al", "Al", "Al", "Al", "Pt", "Pt", "Pt", "Pt", "Pt", "Bi", "Bi", "Bi", "Bi", "Pt", "Pt", "Pt", "Pt", "Bi", "Bi", "Bi", "Bi", "Pt", "Pt", "Pt", "Pt", "Bi", "Bi", "Bi", "Bi"], "cartesian_positions_angstrom": [[-3.691, 1.531, -14.719], [-3.67, -3.778, -14.958], [-6.021, -2.417, -14.84], [-1.391, 0.196, -14.691], [-7.817, -2.766, -12.631], [-4.339, -2.321, -12.562], [-6.331, -5.596, -12.509], [-2.993, 0.092, -12.326], [-5.268, 1.51, -12.31], [-7.76, -2.688, -10.24], [-0.029, -0.052, -10.242], [-4.653, -2.676, -10.24], [-1.529, -2.642, -10.196], [-3.105, -0.005, -10.153], [-6.22, -5.391, -10.205], [-3.069, -3.562, -9.708], [-4.656, -6.31, -9.701], [-6.199, -3.582, -9.689], [-4.68, -0.874, -9.656], [-3.124, 1.785, -9.644], [-1.58, -0.904, -9.564], [-3.107, -3.589, -7.776], [-4.656, -6.287, -7.781], [-6.205, -3.588, -7.777], [-4.658, -0.899, -7.739], [-3.111, 1.797, -7.739], [-1.559, -0.886, -7.688], [-7.762, -2.691, -7.197], [-6.206, -5.381, -7.187], [-4.653, -2.694, -7.181], [-1.558, -2.698, -7.171], [-4.656, -8.063, -7.152], [-3.118, 0.006, -7.147], [-6.207, -5.38, -5.277], [-3.105, -5.382, -5.283], [-4.658, -2.694, -5.273], [-1.556, -2.695, -5.264], [-3.112, 0.004, -5.251], [0.002, 0.005, -5.256], [-3.103, 1.797, -4.681], [-4.656, -6.272, -4.683], [-6.212, -3.587, -4.689], [-3.107, -3.59, -4.686], [-4.663, -0.9, -4.683], [-1.554, -0.898, -4.685], [-3.106, 1.793, -2.781], [-4.659, -6.276, -2.781], [-6.212, -3.586, -2.781], [-3.106, -3.586, -2.781], [-4.659, -0.897, -2.781], [-1.553, -0.897, -2.781], [-6.212, -5.38, -2.193], [-3.106, -5.38, -2.193], [-4.659, -2.69, -2.193], [-1.553, -2.69, -2.193], [-3.106, 0.0, -2.193], [0.0, 0.0, -2.193], [-6.212, -5.38, -0.294], [-3.106, -5.38, -0.294], [-4.659, -2.69, -0.294], [-1.553, -2.69, -0.294], [-3.106, 0.0, -0.294], [0.0, 0.0, -0.294], [-3.106, 1.793, 0.294], [-4.659, -6.276, 0.294], [-6.212, -3.586, 0.294], [-3.106, -3.586, 0.294], [-4.659, -0.897, 0.294], [-1.553, -0.897, 0.294], [-3.106, 1.793, 2.193], [-4.659, -6.276, 2.193], [-6.212, -3.586, 2.193], [-3.106, -3.586, 2.193], [-4.659, -0.897, 2.193], [-1.553, -0.897, 2.193], [-6.212, -5.38, 2.781], [-3.106, -5.38, 2.781], [-4.659, -2.69, 2.781], [-1.553, -2.69, 2.781], [-3.106, 0.0, 2.781], [0.0, 0.0, 2.781], [-6.209, -5.375, 4.675], [-3.108, -5.378, 4.683], [-4.657, -2.689, 4.687], [-1.555, -2.69, 4.675], [-3.107, 0.001, 4.683], [0.0, 0.005, 4.683], [-3.099, 1.8, 5.262], [-4.662, -6.269, 5.277], [-6.214, -3.586, 5.27], [-3.101, -3.586, 5.277], [-4.666, -0.892, 5.272], [-1.551, -0.9, 5.265], [-7.752, -6.264, 7.155], [-1.547, -0.902, 7.161], [-4.672, -0.885, 7.172], [-6.216, -3.585, 7.168], [-4.67, -6.264, 7.185], [-3.097, -3.589, 7.181], [-3.1, 0.008, 7.724], [-9.308, -5.383, 7.735], [-4.659, -2.689, 7.742], [-7.762, -2.694, 7.775], [-6.222, -5.36, 7.79], [-1.562, -2.678, 7.8], [-3.101, 0.006, 9.592], [-4.649, -2.68, 9.615], [-9.288, -5.381, 9.624], [-7.781, -2.726, 9.687], [-6.225, -5.34, 9.728], [-1.572, -2.661, 9.746], [-4.638, -0.896, 10.226], [-4.7, -6.3, 10.219], [-1.539, -0.823, 10.287], [-3.095, 1.754, 10.322], [-3.131, -3.619, 10.316], [-6.164, -3.533, 10.366], [-1.849, 0.596, 12.427], [-6.562, -2.218, 12.558], [-4.321, -3.643, 12.545], [-4.265, 1.812, 12.582], [-4.132, -0.908, 12.585], [-4.182, -6.259, 13.474], [-1.88, -2.273, 13.61], [-3.012, 1.188, 15.089], [-5.395, -2.886, 15.134], [-5.34, -5.56, 16.21], [-3.041, -1.527, 16.17], [-7.722, -4.226, 16.215], [-5.368, -0.16, 16.201], [-3.025, -4.19, 17.387], [-0.72, -0.202, 17.392], [-6.532, -4.881, 18.695], [-4.182, -0.845, 18.709], [-1.853, 0.525, 19.917], [-4.202, -3.555, 19.913], [-4.169, 1.883, 19.901], [-6.539, -2.227, 19.89], [-4.218, -6.204, 21.197], [-1.847, -2.212, 21.02], [-3.056, 1.175, 22.422], [-5.392, -2.87, 22.388]]}}, {"contact_face": "(10-10)", "contact_strains_percent": [-3.0, -5.4], "area_angstrom2": 66.8, "formula": "Al72Bi24N72Pt26", "electron_barrier_eV": 2.99, "hole_barrier_eV": 2.62, "interface_energy_J_per_m2": 2.06, "rough_electron_barrier_at_the_opposite_face_eV": 3.68, "k_mesh": [6, 2, 1], "largest_force_eV_per_angstrom": 0.059, "relaxation_settled": true, "thickest_mixed_layer_angstrom": 0.0, "contact_atoms": 50, "contact_atoms_over_3.6_angstrom_from_the_semiconductors": 36, "structure_from_the_learned_potential": {"lattice_angstrom": [[0.0, 5.38, 0.0], [-12.424, 0.0, 0.0], [-3.211, -1.347, 39.501]], "species": ["Pt", "Pt", "Pt", "Pt", "Pt", "Pt", "Bi", "Bi", "Bi", "Bi", "Bi", "Bi", "N", "N", "N", "N", "N", "N", "N", "N", "Al", "Al", "Al", "Al", "Al", "Al", "Al", "Al", "N", "N", "N", "N", "N", "N", "N", "N", "Al", "Al", "Al", "Al", "Al", "Al", "Al", "Al", "N", "N", "N", "N", "N", "N", "N", "N", "Al", "Al", "Al", "Al", "Al", "Al", "Al", "Al", "N", "N", "N", "N", "N", "N", "N", "N", "Al", "Al", "Al", "Al", "Al", "Al", "Al", "Al", "N", "N", "N", "N", "N", "N", "N", "N", "Al", "Al", "Al", "Al", "Al", "Al", "Al", "Al", "N", "N", "N", "N", "N", "N", "N", "N", "Al", "Al", "Al", "Al", "Al", "Al", "Al", "Al", "N", "N", "N", "N", "N", "N", "N", "N", "Al", "Al", "Al", "Al", "Al", "Al", "Al", "Al", "N", "N", "N", "N", "N", "N", "N", "N", "Al", "Al", "Al", "Al", "Al", "Al", "Al", "Al", "N", "N", "N", "N", "N", "N", "N", "N", "Al", "Al", "Al", "Al", "Al", "Al", "Al", "Al", "Pt", "Pt", "Pt", "Pt", "Pt", "Pt", "Pt", "Pt", "Bi", "Bi", "Bi", "Bi", "Bi", "Bi", "Pt", "Pt", "Pt", "Pt", "Pt", "Pt", "Bi", "Bi", "Bi", "Bi", "Bi", "Bi", "Pt", "Pt", "Pt", "Pt", "Pt", "Pt", "Bi", "Bi", "Bi", "Bi", "Bi", "Bi"], "cartesian_positions_angstrom": [[-1.561, 2.212, -14.898], [-1.557, 4.905, -14.831], [-5.751, 4.79, -14.71], [-9.79, 4.792, -14.707], [-5.82, 2.148, -14.635], [-9.712, 2.149, -14.624], [-3.548, 3.528, -13.381], [-11.99, 3.535, -13.381], [-7.762, 3.434, -13.049], [-10.383, 0.798, -12.265], [-5.152, 0.789, -12.272], [-1.556, 0.881, -11.92], [-7.766, 2.723, -10.27], [-9.366, 0.054, -10.287], [-6.167, 0.053, -10.287], [-10.873, 2.648, -10.204], [-4.659, 2.652, -10.201], [-3.039, 0.006, -10.208], [-0.07, 0.005, -10.207], [-1.555, 2.572, -10.187], [-7.766, 4.512, -9.799], [-4.637, 4.439, -9.714], [-10.895, 4.437, -9.716], [-9.289, 1.857, -9.653], [-6.242, 1.858, -9.655], [-1.555, 4.373, -9.622], [-3.153, 1.789, -9.568], [-12.38, 1.787, -9.569], [-7.764, 4.511, -7.84], [-4.657, 4.486, -7.788], [-10.873, 4.485, -7.79], [-9.306, 1.804, -7.752], [-6.225, 1.806, -7.752], [-1.554, 4.44, -7.73], [-3.112, 1.78, -7.693], [-12.417, 1.78, -7.694], [-6.217, 0.009, -7.203], [-9.313, 0.008, -7.203], [-7.766, 2.72, -7.194], [-4.672, 2.695, -7.171], [-10.858, 2.695, -7.171], [-3.11, 5.359, -7.16], [-12.421, 5.358, -7.16], [-1.553, 2.662, -7.125], [-9.316, -0.0, -5.29], [-10.865, 2.692, -5.269], [-6.215, 5.379, -5.289], [-7.765, 2.704, -5.284], [-3.109, 5.368, -5.263], [-4.665, 2.692, -5.269], [0.003, -0.012, -5.263], [-1.553, 2.682, -5.242], [-10.864, 4.481, -4.68], [0.006, 1.787, -4.68], [-7.765, 4.488, -4.685], [-9.312, 1.795, -4.691], [-4.667, 4.481, -4.68], [-6.218, 1.795, -4.691], [-1.553, 4.478, -4.673], [-3.113, 1.787, -4.68], [-10.871, 4.483, -2.781], [0.0, 1.793, -2.781], [-7.765, 4.483, -2.781], [-9.318, 1.793, -2.781], [-4.659, 4.483, -2.781], [-6.212, 1.793, -2.781], [-1.553, 4.483, -2.781], [-3.106, 1.793, -2.781], [-9.318, 0.0, -2.193], [-10.871, 2.69, -2.193], [-6.212, 5.38, -2.193], [-7.765, 2.69, -2.193], [-3.106, 5.38, -2.193], [-4.659, 2.69, -2.193], [0.0, 0.0, -2.193], [-1.553, 2.69, -2.193], [-9.318, 0.0, -0.294], [-10.871, 2.69, -0.294], [-6.212, 5.38, -0.294], [-7.765, 2.69, -0.294], [-3.106, 5.38, -0.294], [-4.659, 2.69, -0.294], [0.0, 0.0, -0.294], [-1.553, 2.69, -0.294], [-10.871, 4.483, 0.294], [0.0, 1.793, 0.294], [-7.765, 4.483, 0.294], [-9.318, 1.793, 0.294], [-4.659, 4.483, 0.294], [-6.212, 1.793, 0.294], [-1.553, 4.483, 0.294], [-3.106, 1.793, 0.294], [-10.871, 4.483, 2.193], [0.0, 1.793, 2.193], [-7.765, 4.483, 2.193], [-9.318, 1.793, 2.193], [-4.659, 4.483, 2.193], [-6.212, 1.793, 2.193], [-1.553, 4.483, 2.193], [-3.106, 1.793, 2.193], [-9.318, 0.0, 2.781], [-10.871, 2.69, 2.781], [-6.212, 5.38, 2.781], [-7.765, 2.69, 2.781], [-3.106, 5.38, 2.781], [-4.659, 2.69, 2.781], [0.0, 0.0, 2.781], [-1.553, 2.69, 2.781], [-9.313, 0.001, 4.684], [-10.87, 2.689, 4.68], [-6.206, 5.382, 4.694], [-7.759, 2.688, 4.685], [-3.112, 5.381, 4.692], [-4.661, 2.69, 4.689], [-0.004, 0.001, 4.679], [-1.56, 2.689, 4.683], [-10.873, 4.485, 5.251], [-0.005, 1.796, 5.258], [-7.758, 4.481, 5.265], [-9.314, 1.797, 5.261], [-4.659, 4.477, 5.288], [-6.207, 1.795, 5.284], [-1.558, 4.482, 5.265], [-3.112, 1.795, 5.278], [-10.871, 4.49, 7.147], [-12.427, 1.801, 7.157], [-1.553, 4.484, 7.166], [-9.315, 1.801, 7.168], [-7.759, 4.48, 7.169], [-3.111, 1.797, 7.191], [-4.659, 4.468, 7.209], [-6.208, 1.797, 7.204], [-9.316, -0.002, 7.712], [-12.423, 0.008, 7.728], [-10.877, 2.702, 7.721], [-3.099, 0.001, 7.761], [-1.551, 2.694, 7.754], [-6.217, 5.378, 7.769], [-7.767, 2.696, 7.765], [-4.654, 2.676, 7.816], [-12.414, 0.017, 9.628], [-9.314, 0.011, 9.616], [-10.869, 2.717, 9.637], [-3.095, 5.378, 9.668], [-1.532, 2.695, 9.67], [-6.228, 5.376, 9.681], [-7.805, 2.69, 9.705], [-4.654, 2.652, 9.788], [-10.868, 4.507, 10.266], [-9.369, 1.774, 10.194], [-4.66, 4.487, 10.27], [-1.524, 4.492, 10.288], [-12.411, 1.804, 10.281], [-7.782, 4.496, 10.326], [-6.26, 1.79, 10.348], [-3.041, 1.773, 10.362], [-11.308, 1.234, 12.474], [-1.797, 0.555, 12.471], [-9.347, 4.754, 12.451], [-12.048, 4.01, 12.512], [-2.38, 3.28, 12.573], [-4.384, 5.092, 12.646], [-6.752, 3.626, 12.626], [-6.941, 0.868, 12.632], [-9.05, 2.32, 13.71], [-4.654, 2.266, 13.795], [-0.609, 2.186, 14.388], [-10.967, 4.91, 15.379], [-2.686, 4.905, 15.411], [-6.853, 4.92, 15.329], [-8.906, 0.662, 16.885], [-0.62, 0.841, 16.93], [-4.784, 0.726, 16.836], [-8.895, 3.327, 16.427], [-0.61, 3.56, 16.845], [-4.795, 3.396, 16.491], [-6.854, 2.195, 18.074], [-10.911, 2.203, 18.144], [-2.751, 2.208, 18.148], [-8.912, 4.85, 19.396], [-0.611, 4.877, 19.432], [-4.776, 4.861, 19.373], [-10.965, 0.798, 20.818], [-2.708, 0.839, 20.77], [-6.844, 0.813, 20.769], [-10.966, 3.484, 20.748], [-2.682, 3.531, 20.768], [-6.86, 3.497, 20.704], [-8.908, 2.145, 22.162], [-0.614, 2.158, 22.169], [-4.777, 2.203, 22.082], [-10.979, 4.8, 23.423], [-2.636, 4.882, 23.4], [-6.896, 4.867, 23.387]]}, "structure_relaxed_in_r2scan": {"lattice_angstrom": [[0.0, 5.38, 0.0], [-12.424, 0.0, 0.0], [-3.216, -1.304, 39.496]], "species": ["Pt", "Pt", "Pt", "Pt", "Pt", "Pt", "Bi", "Bi", "Bi", "Bi", "Bi", "Bi", "N", "N", "N", "N", "N", "N", "N", "N", "Al", "Al", "Al", "Al", "Al", "Al", "Al", "Al", "N", "N", "N", "N", "N", "N", "N", "N", "Al", "Al", "Al", "Al", "Al", "Al", "Al", "Al", "N", "N", "N", "N", "N", "N", "N", "N", "Al", "Al", "Al", "Al", "Al", "Al", "Al", "Al", "N", "N", "N", "N", "N", "N", "N", "N", "Al", "Al", "Al", "Al", "Al", "Al", "Al", "Al", "N", "N", "N", "N", "N", "N", "N", "N", "Al", "Al", "Al", "Al", "Al", "Al", "Al", "Al", "N", "N", "N", "N", "N", "N", "N", "N", "Al", "Al", "Al", "Al", "Al", "Al", "Al", "Al", "N", "N", "N", "N", "N", "N", "N", "N", "Al", "Al", "Al", "Al", "Al", "Al", "Al", "Al", "N", "N", "N", "N", "N", "N", "N", "N", "Al", "Al", "Al", "Al", "Al", "Al", "Al", "Al", "N", "N", "N", "N", "N", "N", "N", "N", "Al", "Al", "Al", "Al", "Al", "Al", "Al", "Al", "Pt", "Pt", "Pt", "Pt", "Pt", "Pt", "Pt", "Pt", "Bi", "Bi", "Bi", "Bi", "Bi", "Bi", "Pt", "Pt", "Pt", "Pt", "Pt", "Pt", "Bi", "Bi", "Bi", "Bi", "Bi", "Bi", "Pt", "Pt", "Pt", "Pt", "Pt", "Pt", "Bi", "Bi", "Bi", "Bi", "Bi", "Bi"], "cartesian_positions_angstrom": [[-1.574, 2.182, -14.941], [-1.547, 4.87, -14.786], [-5.709, 4.747, -14.701], [-9.807, 4.741, -14.705], [-5.838, 2.106, -14.695], [-9.673, 2.102, -14.697], [-3.537, 3.499, -13.381], [-11.991, 3.491, -13.381], [-7.759, 3.343, -13.006], [-10.324, 0.8, -12.283], [-5.192, 0.813, -12.272], [-1.535, 0.883, -11.928], [-7.766, 2.736, -10.26], [-9.366, 0.062, -10.281], [-6.165, 0.063, -10.284], [-10.874, 2.659, -10.197], [-4.658, 2.655, -10.201], [-3.035, 0.006, -10.22], [-0.074, 0.008, -10.212], [-1.553, 2.577, -10.188], [-7.766, 4.524, -9.787], [-4.635, 4.446, -9.717], [-10.896, 4.448, -9.714], [-9.294, 1.866, -9.649], [-6.24, 1.866, -9.647], [-1.555, 4.378, -9.624], [-3.148, 1.789, -9.575], [-12.38, 1.792, -9.57], [-7.766, 4.517, -7.831], [-4.657, 4.49, -7.791], [-10.875, 4.491, -7.788], [-9.306, 1.811, -7.748], [-6.225, 1.81, -7.748], [-1.554, 4.446, -7.732], [-3.113, 1.783, -7.697], [-12.419, 1.784, -7.694], [-6.217, 0.013, -7.199], [-9.314, 0.014, -7.199], [-7.765, 2.724, -7.19], [-4.671, 2.699, -7.171], [-10.86, 2.7, -7.17], [-3.11, 5.363, -7.159], [-12.421, 5.363, -7.158], [-1.554, 2.667, -7.126], [-9.316, 0.003, -5.286], [-10.866, 2.696, -5.267], [-6.214, 5.383, -5.286], [-7.765, 2.706, -5.279], [-3.108, 5.371, -5.262], [-4.664, 2.696, -5.268], [0.001, -0.008, -5.261], [-1.554, 2.683, -5.241], [-10.864, 4.485, -4.68], [0.007, 1.79, -4.681], [-7.765, 4.491, -4.685], [-9.313, 1.798, -4.691], [-4.666, 4.484, -4.68], [-6.217, 1.798, -4.691], [-1.554, 4.478, -4.673], [-3.113, 1.79, -4.681], [-10.871, 4.483, -2.781], [0.0, 1.793, -2.781], [-7.765, 4.483, -2.781], [-9.318, 1.793, -2.781], [-4.659, 4.483, -2.781], [-6.212, 1.793, -2.781], [-1.553, 4.483, -2.781], [-3.106, 1.793, -2.781], [-9.318, 0.0, -2.193], [-10.871, 2.69, -2.193], [-6.212, 5.38, -2.193], [-7.765, 2.69, -2.193], [-3.106, 5.38, -2.193], [-4.659, 2.69, -2.193], [0.0, 0.0, -2.193], [-1.553, 2.69, -2.193], [-9.318, 0.0, -0.294], [-10.871, 2.69, -0.294], [-6.212, 5.38, -0.294], [-7.765, 2.69, -0.294], [-3.106, 5.38, -0.294], [-4.659, 2.69, -0.294], [0.0, 0.0, -0.294], [-1.553, 2.69, -0.294], [-10.871, 4.483, 0.294], [0.0, 1.793, 0.294], [-7.765, 4.483, 0.294], [-9.318, 1.793, 0.294], [-4.659, 4.483, 0.294], [-6.212, 1.793, 0.294], [-1.553, 4.483, 0.294], [-3.106, 1.793, 0.294], [-10.871, 4.483, 2.193], [0.0, 1.793, 2.193], [-7.765, 4.483, 2.193], [-9.318, 1.793, 2.193], [-4.659, 4.483, 2.193], [-6.212, 1.793, 2.193], [-1.553, 4.483, 2.193], [-3.106, 1.793, 2.193], [-9.318, 0.0, 2.781], [-10.871, 2.69, 2.781], [-6.212, 5.38, 2.781], [-7.765, 2.69, 2.781], [-3.106, 5.38, 2.781], [-4.659, 2.69, 2.781], [0.0, 0.0, 2.781], [-1.553, 2.69, 2.781], [-9.314, -0.002, 4.682], [-10.871, 2.686, 4.679], [-6.21, 5.379, 4.694], [-7.761, 2.686, 4.685], [-3.114, 5.379, 4.691], [-4.663, 2.689, 4.688], [-0.005, -0.002, 4.677], [-1.561, 2.687, 4.68], [-10.874, 4.483, 5.248], [-0.007, 1.793, 5.254], [-7.762, 4.477, 5.266], [-9.315, 1.793, 5.26], [-4.662, 4.474, 5.287], [-6.209, 1.793, 5.284], [-1.559, 4.48, 5.261], [-3.114, 1.795, 5.277], [-10.875, 4.486, 7.14], [-12.433, 1.796, 7.149], [-1.559, 4.479, 7.158], [-9.319, 1.791, 7.164], [-7.765, 4.47, 7.17], [-3.115, 1.796, 7.185], [-4.665, 4.462, 7.205], [-6.213, 1.791, 7.202], [-9.322, -0.011, 7.719], [-12.429, 0.002, 7.725], [-10.882, 2.696, 7.715], [-3.103, -0.002, 7.754], [-1.554, 2.691, 7.757], [-6.222, 5.371, 7.77], [-7.774, 2.684, 7.773], [-4.659, 2.669, 7.822], [-12.424, 0.013, 9.61], [-9.324, -0.005, 9.616], [-10.879, 2.715, 9.61], [-3.102, 5.375, 9.643], [-1.528, 2.696, 9.665], [-6.232, 5.361, 9.67], [-7.814, 2.671, 9.702], [-4.66, 2.647, 9.782], [-10.889, 4.496, 10.263], [-9.393, 1.765, 10.186], [-4.657, 4.488, 10.254], [-1.532, 4.498, 10.287], [-12.407, 1.792, 10.269], [-7.784, 4.474, 10.314], [-6.266, 1.773, 10.347], [-3.038, 1.768, 10.354], [-11.225, 1.283, 12.458], [-1.81, 0.54, 12.462], [-9.283, 4.781, 12.428], [-12.008, 4.04, 12.521], [-2.398, 3.266, 12.604], [-4.39, 5.073, 12.621], [-6.708, 3.631, 12.659], [-6.914, 0.879, 12.658], [-9.016, 2.371, 13.728], [-4.645, 2.21, 13.863], [-0.578, 2.176, 14.39], [-10.957, 4.945, 15.366], [-2.676, 4.864, 15.415], [-6.848, 4.923, 15.384], [-8.908, 0.719, 16.893], [-0.641, 0.844, 16.959], [-4.742, 0.877, 16.725], [-8.922, 3.385, 16.526], [-0.547, 3.562, 16.877], [-4.795, 3.546, 16.734], [-6.855, 2.19, 18.115], [-10.922, 2.184, 18.203], [-2.72, 2.232, 18.188], [-8.928, 4.82, 19.369], [-0.595, 4.877, 19.436], [-4.768, 4.9, 19.334], [-10.956, 0.773, 20.873], [-2.714, 0.844, 20.77], [-6.832, 0.823, 20.746], [-10.969, 3.459, 20.795], [-2.667, 3.538, 20.786], [-6.863, 3.513, 20.718], [-8.882, 2.115, 22.198], [-0.63, 2.134, 22.206], [-4.778, 2.236, 22.095], [-10.971, 4.74, 23.422], [-2.64, 4.884, 23.389], [-6.896, 4.866, 23.357]]}}, {"contact_face": "(0001)", "contact_strains_percent": [6.4, 6.4], "area_angstrom2": 75.2, "formula": "Al81Bi24N81Pt22", "electron_barrier_eV": 2.47, "hole_barrier_eV": 3.14, "interface_energy_J_per_m2": 1.77, "rough_electron_barrier_at_the_opposite_face_eV": 3.37, "k_mesh": [4, 4, 1], "largest_force_eV_per_angstrom": 0.085, "relaxation_settled": true, "thickest_mixed_layer_angstrom": 0.0, "contact_atoms": 46, "contact_atoms_over_3.6_angstrom_from_the_semiconductors": 28, "structure_from_the_learned_potential": {"lattice_angstrom": [[9.318, 0.0, 0.0], [-4.659, 8.069, 0.0], [4.702, -2.066, 37.539]], "species": ["Bi", "Bi", "Bi", "Bi", "Bi", "Bi", "Bi", "Pt", "Pt", "Bi", "Pt", "Pt", "Pt", "N", "N", "N", "N", "N", "N", "N", "N", "N", "Al", "Al", "Al", "Al", "Al", "Al", "Al", "Al", "Al", "N", "N", "N", "N", "N", "N", "N", "N", "N", "Al", "Al", "Al", "Al", "Al", "Al", "Al", "Al", "Al", "N", "N", "N", "N", "N", "N", "N", "N", "N", "Al", "Al", "Al", "Al", "Al", "Al", "Al", "Al", "Al", "N", "N", "N", "N", "N", "N", "N", "N", "N", "Al", "Al", "Al", "Al", "Al", "Al", "Al", "Al", "Al", "N", "N", "N", "N", "N", "N", "N", "N", "N", "Al", "Al", "Al", "Al", "Al", "Al", "Al", "Al", "Al", "N", "N", "N", "N", "N", "N", "N", "N", "N", "Al", "Al", "Al", "Al", "Al", "Al", "Al", "Al", "Al", "N", "N", "N", "N", "N", "N", "N", "N", "N", "Al", "Al", "Al", "Al", "Al", "Al", "Al", "Al", "Al", "N", "N", "N", "N", "N", "N", "N", "N", "N", "Al", "Al", "Al", "Al", "Al", "Al", "Al", "Al", "Al", "N", "N", "N", "N", "N", "N", "N", "N", "N", "Al", "Al", "Al", "Al", "Al", "Al", "Al", "Al", "Al", "Pt", "Pt", "Pt", "Pt", "Pt", "Bi", "Bi", "Bi", "Bi", "Bi", "Bi", "Bi", "Bi", "Pt", "Pt", "Pt", "Pt", "Bi", "Bi", "Bi", "Bi", "Pt", "Pt", "Pt", "Pt", "Bi", "Bi", "Bi", "Bi", "Pt", "Pt", "Pt", "Pt"], "cartesian_positions_angstrom": [[8.244, 2.531, -15.134], [1.502, 7.014, -14.829], [3.463, 2.495, -14.884], [-3.16, 6.623, -14.703], [3.505, 0.269, -12.45], [-0.281, 0.452, -12.5], [-0.23, 4.968, -12.498], [1.597, 7.799, -12.292], [6.124, 5.152, -12.329], [3.264, 5.233, -12.404], [1.657, 2.911, -12.506], [4.741, 2.74, -12.354], [7.485, 2.693, -12.396], [6.21, 5.395, -10.218], [1.558, 8.038, -10.168], [-0.007, 0.035, -10.233], [3.129, 0.013, -10.21], [-0.017, 5.339, -10.216], [1.556, 2.697, -10.292], [4.655, 2.679, -10.206], [3.122, 5.367, -10.176], [7.748, 2.685, -10.228], [-3.107, 7.187, -9.71], [6.207, 1.769, -9.695], [0.009, 7.143, -9.654], [3.116, 7.18, -9.644], [4.685, 4.467, -9.639], [3.094, 1.813, -9.669], [1.547, 4.462, -9.658], [-1.581, 4.469, -9.646], [0.004, 1.828, -9.676], [-3.107, 7.177, -7.79], [-0.003, 7.158, -7.756], [6.21, 1.787, -7.77], [3.117, 7.168, -7.75], [4.665, 4.478, -7.748], [3.099, 1.799, -7.767], [1.554, 4.48, -7.762], [-1.561, 4.478, -7.753], [0.004, 1.806, -7.772], [-1.555, 8.068, -7.185], [0.007, 0.006, -7.18], [1.553, 8.065, -7.178], [3.11, 5.376, -7.168], [7.757, 2.684, -7.172], [4.662, 2.682, -7.171], [-3.107, 5.389, -7.169], [-0.004, 5.371, -7.167], [1.553, 2.692, -7.161], [0.003, 0.002, -5.277], [-1.555, 2.687, -5.272], [-3.106, 5.383, -5.27], [3.105, -0.001, -5.28], [1.553, 2.689, -5.266], [-0.0, 5.376, -5.269], [6.211, -0.003, -5.274], [4.66, 2.686, -5.27], [3.106, 5.378, -5.27], [3.107, 7.173, -4.685], [6.211, 1.788, -4.681], [4.659, 4.481, -4.682], [-3.105, 7.175, -4.681], [-0.002, 1.793, -4.68], [-1.554, 4.481, -4.682], [-0.001, 7.172, -4.684], [3.107, 1.79, -4.681], [1.553, 4.483, -4.678], [3.106, 7.173, -2.781], [6.212, 1.793, -2.781], [4.659, 4.483, -2.781], [-3.106, 7.173, -2.781], [0.0, 1.793, -2.781], [-1.553, 4.483, -2.781], [0.0, 7.173, -2.781], [3.106, 1.793, -2.781], [1.553, 4.483, -2.781], [0.0, 0.0, -2.193], [-1.553, 2.69, -2.193], [-3.106, 5.38, -2.193], [3.106, 0.0, -2.193], [1.553, 2.69, -2.193], [0.0, 5.38, -2.193], [6.212, 0.0, -2.193], [4.659, 2.69, -2.193], [3.106, 5.38, -2.193], [0.0, 0.0, -0.294], [-1.553, 2.69, -0.294], [-3.106, 5.38, -0.294], [3.106, 0.0, -0.294], [1.553, 2.69, -0.294], [0.0, 5.38, -0.294], [6.212, 0.0, -0.294], [4.659, 2.69, -0.294], [3.106, 5.38, -0.294], [3.106, 7.173, 0.294], [6.212, 1.793, 0.294], [4.659, 4.483, 0.294], [-3.106, 7.173, 0.294], [0.0, 1.793, 0.294], [-1.553, 4.483, 0.294], [0.0, 7.173, 0.294], [3.106, 1.793, 0.294], [1.553, 4.483, 0.294], [3.106, 7.173, 2.193], [6.212, 1.793, 2.193], [4.659, 4.483, 2.193], [-3.106, 7.173, 2.193], [0.0, 1.793, 2.193], [-1.553, 4.483, 2.193], [0.0, 7.173, 2.193], [3.106, 1.793, 2.193], [1.553, 4.483, 2.193], [0.0, 0.0, 2.781], [-1.553, 2.69, 2.781], [-3.106, 5.38, 2.781], [3.106, 0.0, 2.781], [1.553, 2.69, 2.781], [0.0, 5.38, 2.781], [6.212, 0.0, 2.781], [4.659, 2.69, 2.781], [3.106, 5.38, 2.781], [-0.005, 0.005, 4.685], [-1.549, 2.688, 4.691], [-3.106, 5.375, 4.69], [3.11, 0.005, 4.685], [1.553, 2.697, 4.696], [0.007, 5.376, 4.693], [6.212, 0.001, 4.689], [4.655, 2.688, 4.691], [3.098, 5.376, 4.693], [3.104, 7.17, 5.261], [6.212, 1.795, 5.257], [4.65, 4.481, 5.259], [-3.106, 7.179, 5.24], [0.007, 1.796, 5.271], [-1.545, 4.481, 5.258], [0.001, 7.17, 5.261], [3.099, 1.796, 5.271], [1.553, 4.482, 5.294], [-3.106, 7.182, 7.128], [6.212, 1.802, 7.167], [4.646, 4.482, 7.172], [-1.54, 4.482, 7.172], [3.106, 7.166, 7.17], [0.0, 7.166, 7.17], [3.091, 1.798, 7.193], [0.016, 1.799, 7.192], [1.553, 4.484, 7.251], [-3.106, 5.395, 7.67], [4.665, 8.06, 7.726], [-1.559, 8.06, 7.726], [6.212, 0.003, 7.724], [4.652, 2.686, 7.733], [-1.545, 2.687, 7.731], [3.119, 5.393, 7.778], [-0.013, 5.393, 7.778], [1.553, 2.685, 7.813], [-3.107, 5.415, 9.55], [4.671, 8.04, 9.62], [6.212, 0.032, 9.62], [-1.566, 8.039, 9.62], [4.646, 2.681, 9.662], [-1.537, 2.683, 9.659], [3.146, 5.388, 9.757], [-0.042, 5.388, 9.756], [1.553, 2.698, 9.839], [-1.637, 4.468, 10.205], [4.74, 4.468, 10.207], [6.215, 1.81, 10.229], [-3.107, 7.162, 10.271], [3.081, 7.235, 10.324], [0.024, 7.233, 10.323], [3.156, 1.713, 10.3], [-0.051, 1.715, 10.303], [1.552, 4.562, 10.261], [6.204, 4.392, 12.281], [8.416, 0.462, 12.432], [3.974, 0.443, 12.431], [1.55, 6.782, 12.542], [-3.123, 7.148, 12.8], [6.183, 1.86, 13.258], [1.543, 1.847, 13.106], [-0.793, 5.54, 13.362], [3.887, 5.537, 13.37], [1.53, 7.018, 15.516], [3.662, 2.672, 15.627], [-0.604, 2.659, 15.582], [-3.104, 7.145, 15.723], [-0.774, 5.483, 16.135], [1.51, 1.588, 17.234], [3.862, 5.505, 16.138], [6.174, 1.554, 16.558], [1.506, 4.381, 17.766], [3.959, 0.492, 18.174], [6.228, 4.235, 17.656], [8.366, 0.434, 18.044], [-0.834, 5.712, 18.832], [1.786, 1.617, 20.11], [3.853, 5.718, 18.821], [6.29, 1.77, 19.53], [-0.666, 3.154, 20.472], [-3.178, 6.897, 20.114], [4.025, 3.29, 20.428], [1.521, 6.943, 20.228], [-0.701, 5.816, 21.61], [1.228, 1.81, 22.832], [3.763, 5.879, 21.635], [5.946, 2.05, 22.332]]}, "structure_relaxed_in_r2scan": {"lattice_angstrom": [[9.318, 0.0, 0.0], [-4.659, 8.069, 0.0], [4.739, -2.033, 37.545]], "species": ["Bi", "Bi", "Bi", "Bi", "Bi", "Bi", "Bi", "Pt", "Pt", "Bi", "Pt", "Pt", "Pt", "N", "N", "N", "N", "N", "N", "N", "N", "N", "Al", "Al", "Al", "Al", "Al", "Al", "Al", "Al", "Al", "N", "N", "N", "N", "N", "N", "N", "N", "N", "Al", "Al", "Al", "Al", "Al", "Al", "Al", "Al", "Al", "N", "N", "N", "N", "N", "N", "N", "N", "N", "Al", "Al", "Al", "Al", "Al", "Al", "Al", "Al", "Al", "N", "N", "N", "N", "N", "N", "N", "N", "N", "Al", "Al", "Al", "Al", "Al", "Al", "Al", "Al", "Al", "N", "N", "N", "N", "N", "N", "N", "N", "N", "Al", "Al", "Al", "Al", "Al", "Al", "Al", "Al", "Al", "N", "N", "N", "N", "N", "N", "N", "N", "N", "Al", "Al", "Al", "Al", "Al", "Al", "Al", "Al", "Al", "N", "N", "N", "N", "N", "N", "N", "N", "N", "Al", "Al", "Al", "Al", "Al", "Al", "Al", "Al", "Al", "N", "N", "N", "N", "N", "N", "N", "N", "N", "Al", "Al", "Al", "Al", "Al", "Al", "Al", "Al", "Al", "N", "N", "N", "N", "N", "N", "N", "N", "N", "Al", "Al", "Al", "Al", "Al", "Al", "Al", "Al", "Al", "Pt", "Pt", "Pt", "Pt", "Pt", "Bi", "Bi", "Bi", "Bi", "Bi", "Bi", "Bi", "Bi", "Pt", "Pt", "Pt", "Pt", "Bi", "Bi", "Bi", "Bi", "Pt", "Pt", "Pt", "Pt", "Bi", "Bi", "Bi", "Bi", "Pt", "Pt", "Pt", "Pt"], "cartesian_positions_angstrom": [[8.243, 2.503, -15.148], [1.5, 6.974, -14.839], [3.466, 2.42, -14.807], [-3.157, 6.522, -14.796], [3.441, 0.177, -12.417], [-0.262, 0.493, -12.491], [-0.187, 4.962, -12.489], [1.601, 7.802, -12.316], [6.148, 5.278, -12.329], [3.294, 5.21, -12.405], [1.664, 2.867, -12.477], [4.724, 2.733, -12.319], [7.434, 2.741, -12.369], [6.207, 5.403, -10.204], [1.554, 8.04, -10.175], [-0.008, 0.045, -10.231], [3.128, 0.013, -10.179], [-0.013, 5.339, -10.21], [1.557, 2.695, -10.273], [4.658, 2.686, -10.186], [3.127, 5.369, -10.178], [7.744, 2.686, -10.224], [-3.112, 7.195, -9.697], [6.205, 1.766, -9.688], [0.014, 7.145, -9.65], [3.112, 7.184, -9.656], [4.686, 4.472, -9.632], [3.098, 1.817, -9.662], [1.553, 4.464, -9.661], [-1.58, 4.474, -9.65], [0.002, 1.834, -9.667], [-3.11, 7.181, -7.775], [-0.002, 7.158, -7.747], [6.211, 1.786, -7.761], [3.117, 7.17, -7.752], [4.666, 4.48, -7.738], [3.1, 1.802, -7.753], [1.556, 4.48, -7.757], [-1.561, 4.479, -7.749], [0.001, 1.809, -7.761], [-1.555, 8.07, -7.183], [0.004, 0.009, -7.177], [1.554, 8.065, -7.177], [3.11, 5.379, -7.168], [7.755, 2.686, -7.169], [4.663, 2.684, -7.168], [-3.106, 5.391, -7.168], [-0.003, 5.37, -7.167], [1.554, 2.693, -7.159], [0.001, 0.004, -5.272], [-1.555, 2.689, -5.267], [-3.106, 5.384, -5.267], [3.105, 0.0, -5.274], [1.552, 2.691, -5.262], [-0.0, 5.376, -5.266], [6.212, -0.002, -5.271], [4.659, 2.688, -5.266], [3.106, 5.379, -5.266], [3.107, 7.174, -4.685], [6.211, 1.79, -4.683], [4.66, 4.483, -4.684], [-3.105, 7.177, -4.683], [-0.001, 1.794, -4.681], [-1.554, 4.483, -4.682], [-0.001, 7.172, -4.687], [3.106, 1.792, -4.683], [1.553, 4.484, -4.68], [3.106, 7.173, -2.781], [6.212, 1.793, -2.781], [4.659, 4.483, -2.781], [-3.106, 7.173, -2.781], [0.0, 1.793, -2.781], [-1.553, 4.483, -2.781], [0.0, 7.173, -2.781], [3.106, 1.793, -2.781], [1.553, 4.483, -2.781], [0.0, 0.0, -2.193], [-1.553, 2.69, -2.193], [-3.106, 5.38, -2.193], [3.106, 0.0, -2.193], [1.553, 2.69, -2.193], [0.0, 5.38, -2.193], [6.212, 0.0, -2.193], [4.659, 2.69, -2.193], [3.106, 5.38, -2.193], [0.0, 0.0, -0.294], [-1.553, 2.69, -0.294], [-3.106, 5.38, -0.294], [3.106, 0.0, -0.294], [1.553, 2.69, -0.294], [0.0, 5.38, -0.294], [6.212, 0.0, -0.294], [4.659, 2.69, -0.294], [3.106, 5.38, -0.294], [3.106, 7.173, 0.294], [6.212, 1.793, 0.294], [4.659, 4.483, 0.294], [-3.106, 7.173, 0.294], [0.0, 1.793, 0.294], [-1.553, 4.483, 0.294], [0.0, 7.173, 0.294], [3.106, 1.793, 0.294], [1.553, 4.483, 0.294], [3.106, 7.173, 2.193], [6.212, 1.793, 2.193], [4.659, 4.483, 2.193], [-3.106, 7.173, 2.193], [0.0, 1.793, 2.193], [-1.553, 4.483, 2.193], [0.0, 7.173, 2.193], [3.106, 1.793, 2.193], [1.553, 4.483, 2.193], [0.0, 0.0, 2.781], [-1.553, 2.69, 2.781], [-3.106, 5.38, 2.781], [3.106, 0.0, 2.781], [1.553, 2.69, 2.781], [0.0, 5.38, 2.781], [6.212, 0.0, 2.781], [4.659, 2.69, 2.781], [3.106, 5.38, 2.781], [-0.006, 0.006, 4.682], [-1.549, 2.687, 4.687], [-3.107, 5.375, 4.684], [3.11, 0.006, 4.682], [1.552, 2.698, 4.691], [0.006, 5.376, 4.688], [6.211, 0.002, 4.686], [4.653, 2.687, 4.686], [3.098, 5.376, 4.688], [3.104, 7.169, 5.263], [6.211, 1.796, 5.262], [4.65, 4.481, 5.26], [-3.107, 7.179, 5.24], [0.008, 1.798, 5.277], [-1.545, 4.48, 5.261], [0.0, 7.169, 5.263], [3.096, 1.798, 5.277], [1.552, 4.482, 5.3], [-3.107, 7.182, 7.121], [6.21, 1.802, 7.166], [4.646, 4.48, 7.162], [-1.543, 4.479, 7.164], [3.104, 7.166, 7.164], [-0.001, 7.166, 7.164], [3.087, 1.801, 7.191], [0.016, 1.801, 7.192], [1.551, 4.486, 7.242], [-3.108, 5.392, 7.675], [4.663, 8.06, 7.731], [-1.56, 8.06, 7.733], [6.21, 0.002, 7.731], [4.648, 2.688, 7.746], [-1.546, 2.687, 7.747], [3.12, 5.39, 7.79], [-0.018, 5.39, 7.793], [1.551, 2.692, 7.841], [-3.109, 5.415, 9.538], [4.671, 8.037, 9.611], [6.209, 0.029, 9.61], [-1.568, 8.04, 9.613], [4.639, 2.686, 9.655], [-1.54, 2.681, 9.658], [3.152, 5.391, 9.735], [-0.051, 5.39, 9.741], [1.55, 2.71, 9.854], [-1.644, 4.468, 10.221], [4.745, 4.469, 10.225], [6.204, 1.804, 10.229], [-3.106, 7.157, 10.25], [3.075, 7.23, 10.321], [0.026, 7.231, 10.33], [3.162, 1.712, 10.315], [-0.06, 1.709, 10.315], [1.552, 4.593, 10.301], [6.223, 4.394, 12.302], [8.439, 0.41, 12.438], [4.021, 0.455, 12.439], [1.544, 6.692, 12.521], [-3.062, 7.158, 12.807], [6.239, 1.837, 13.184], [1.552, 1.815, 13.077], [-0.805, 5.545, 13.378], [3.933, 5.576, 13.322], [1.579, 7.032, 15.52], [3.661, 2.652, 15.652], [-0.545, 2.688, 15.622], [-3.071, 7.204, 15.73], [-0.763, 5.534, 16.202], [1.534, 1.597, 17.335], [3.906, 5.479, 16.103], [6.19, 1.594, 16.577], [1.422, 4.376, 17.831], [3.963, 0.364, 18.11], [6.197, 4.25, 17.606], [8.364, 0.386, 17.97], [-0.951, 5.588, 18.934], [1.869, 1.585, 20.162], [3.794, 5.687, 18.786], [6.302, 1.768, 19.466], [-0.67, 3.108, 20.493], [-3.252, 6.903, 20.118], [4.058, 3.291, 20.344], [1.571, 6.995, 20.268], [-0.645, 5.826, 21.636], [1.306, 1.746, 22.931], [3.794, 5.836, 21.616], [6.02, 2.009, 22.234]]}}, {"contact_face": "(0001)", "contact_strains_percent": [-6.1, -6.1], "area_angstrom2": 58.5, "formula": "Al63Bi20N63Pt21", "electron_barrier_eV": 2.97, "hole_barrier_eV": 2.64, "interface_energy_J_per_m2": 1.8, "rough_electron_barrier_at_the_opposite_face_eV": 3.77, "k_mesh": [4, 4, 1], "largest_force_eV_per_angstrom": 0.109, "relaxation_settled": true, "thickest_mixed_layer_angstrom": 0.0, "contact_atoms": 41, "contact_atoms_over_3.6_angstrom_from_the_semiconductors": 31, "structure_from_the_learned_potential": {"lattice_angstrom": [[-1.553, 8.069, 0.0], [-6.212, -5.38, 0.0], [-0.005, -0.633, 38.722]], "species": ["Bi", "Bi", "Bi", "Bi", "Pt", "Pt", "Pt", "Pt", "Bi", "Bi", "Bi", "Bi", "N", "N", "N", "N", "N", "N", "N", "Al", "Al", "Al", "Al", "Al", "Al", "Al", "N", "N", "N", "N", "N", "N", "N", "Al", "Al", "Al", "Al", "Al", "Al", "Al", "N", "N", "N", "N", "N", "N", "N", "Al", "Al", "Al", "Al", "Al", "Al", "Al", "N", "N", "N", "N", "N", "N", "N", "Al", "Al", "Al", "Al", "Al", "Al", "Al", "N", "N", "N", "N", "N", "N", "N", "Al", "Al", "Al", "Al", "Al", "Al", "Al", "N", "N", "N", "N", "N", "N", "N", "Al", "Al", "Al", "Al", "Al", "Al", "Al", "N", "N", "N", "N", "N", "N", "N", "Al", "Al", "Al", "Al", "Al", "Al", "Al", "N", "N", "N", "N", "N", "N", "N", "Al", "Al", "Al", "Al", "Al", "Al", "Al", "N", "N", "N", "N", "N", "N", "N", "Al", "Al", "Al", "Al", "Al", "Al", "Al", "Pt", "Pt", "Pt", "Pt", "Pt", "Pt", "Bi", "Bi", "Bi", "Bi", "Pt", "Pt", "Pt", "Bi", "Bi", "Bi", "Bi", "Pt", "Pt", "Pt", "Pt", "Bi", "Bi", "Bi", "Bi", "Pt", "Pt", "Pt", "Pt"], "cartesian_positions_angstrom": [[-2.334, 2.255, -15.452], [-5.455, -0.46, -15.436], [-3.062, 6.276, -15.431], [-6.212, 3.562, -15.372], [-1.552, 4.476, -13.857], [-4.694, 1.774, -13.841], [-0.759, 0.49, -13.842], [-3.848, -2.283, -13.86], [-3.101, -0.014, -12.542], [-6.953, 1.27, -12.321], [-6.27, -2.686, -12.323], [-3.84, 4.085, -12.325], [-3.107, -0.005, -10.27], [-3.155, 5.322, -10.259], [-1.484, 2.671, -10.26], [-6.236, 0.064, -10.26], [-4.625, 2.752, -10.191], [-7.727, 2.622, -10.189], [-4.737, -2.696, -10.191], [-1.532, -0.943, -9.715], [-4.707, -0.897, -9.716], [-3.081, 1.829, -9.716], [-1.554, 4.478, -9.708], [-6.156, 1.826, -9.594], [-4.72, 4.511, -9.595], [-6.212, -3.659, -9.594], [-1.56, -0.909, -7.789], [-4.665, -0.887, -7.791], [-3.093, 1.791, -7.791], [-1.553, 4.482, -7.783], [-6.192, 1.796, -7.712], [-4.674, 4.496, -7.712], [-6.218, -3.608, -7.711], [-3.106, -0.002, -7.195], [-1.556, 2.69, -7.176], [-6.213, -0.005, -7.175], [-3.103, 5.379, -7.176], [-1.559, 8.049, -7.162], [-4.64, 2.693, -7.163], [-4.673, -2.677, -7.162], [-4.662, -2.684, -5.264], [-6.212, -0.007, -5.273], [-3.106, -0.001, -5.286], [-4.651, 2.688, -5.264], [-0.005, -0.008, -5.264], [-1.558, 2.691, -5.273], [-3.102, 5.38, -5.273], [-6.215, -3.588, -4.686], [-1.553, 4.482, -4.68], [-4.658, -0.895, -4.68], [-6.21, 1.79, -4.686], [-1.556, -0.899, -4.681], [-3.104, 1.79, -4.681], [-4.658, 4.484, -4.686], [-6.212, -3.586, -2.781], [-1.553, 4.483, -2.781], [-4.659, -0.897, -2.781], [-6.212, 1.793, -2.781], [-1.553, -0.897, -2.781], [-3.106, 1.793, -2.781], [-4.659, 4.483, -2.781], [-4.659, -2.69, -2.193], [-6.212, 0.0, -2.193], [-3.106, 0.0, -2.193], [-4.659, 2.69, -2.193], [0.0, 0.0, -2.193], [-1.553, 2.69, -2.193], [-3.106, 5.38, -2.193], [-4.659, -2.69, -0.294], [-6.212, 0.0, -0.294], [-3.106, 0.0, -0.294], [-4.659, 2.69, -0.294], [0.0, 0.0, -0.294], [-1.553, 2.69, -0.294], [-3.106, 5.38, -0.294], [-6.212, -3.586, 0.294], [-1.553, 4.483, 0.294], [-4.659, -0.897, 0.294], [-6.212, 1.793, 0.294], [-1.553, -0.897, 0.294], [-3.106, 1.793, 0.294], [-4.659, 4.483, 0.294], [-6.212, -3.586, 2.193], [-1.553, 4.483, 2.193], [-4.659, -0.897, 2.193], [-6.212, 1.793, 2.193], [-1.553, -0.897, 2.193], [-3.106, 1.793, 2.193], [-4.659, 4.483, 2.193], [-4.659, -2.69, 2.781], [-6.212, 0.0, 2.781], [-3.106, 0.0, 2.781], [-4.659, 2.69, 2.781], [0.0, 0.0, 2.781], [-1.553, 2.69, 2.781], [-3.106, 5.38, 2.781], [-4.663, -2.685, 4.69], [-6.217, -0.002, 4.684], [-3.105, 0.002, 4.686], [-4.655, 2.687, 4.687], [-0.001, 0.002, 4.683], [-1.555, 2.69, 4.682], [-3.1, 5.378, 4.687], [-6.221, -3.585, 5.268], [-1.55, 4.474, 5.279], [-4.661, -0.886, 5.269], [-6.214, 1.792, 5.26], [-1.553, -0.897, 5.266], [-3.099, 1.793, 5.275], [-4.658, 4.485, 5.255], [-4.66, 4.489, 7.154], [-6.213, 1.796, 7.161], [-6.227, -3.583, 7.178], [-1.551, -0.9, 7.174], [-4.663, -0.874, 7.177], [-3.092, 1.791, 7.193], [-1.546, 4.462, 7.2], [-4.668, -2.678, 7.71], [-4.658, 2.695, 7.722], [-7.76, 2.69, 7.745], [-3.103, 5.373, 7.738], [-3.098, -0.004, 7.765], [-6.222, 0.017, 7.773], [-1.552, 2.676, 7.817], [-4.681, -2.658, 9.598], [-4.64, 2.718, 9.618], [-7.752, 2.69, 9.653], [-3.095, 5.362, 9.645], [-6.246, 0.042, 9.696], [-3.086, -0.02, 9.703], [-1.557, 2.632, 9.827], [-4.699, 4.515, 10.215], [-4.691, -0.864, 10.262], [-1.522, -0.925, 10.284], [-1.559, 4.48, 10.338], [-6.132, -3.614, 10.321], [-6.179, 1.851, 10.336], [-3.185, 1.754, 10.31], [-5.996, 3.655, 12.34], [-3.817, 5.472, 12.441], [-4.758, 1.132, 12.482], [-4.911, -1.69, 12.552], [-0.555, -0.46, 12.626], [-1.429, 4.12, 12.818], [-2.94, -0.445, 14.046], [-3.753, 3.271, 14.106], [-6.818, 0.734, 14.436], [-6.33, -3.421, 14.241], [-3.82, -2.843, 15.427], [-1.537, 3.842, 15.903], [-0.743, -0.224, 15.941], [-6.103, 3.05, 17.24], [-3.218, 5.602, 17.266], [-5.3, -1.136, 17.215], [-2.388, 1.58, 17.295], [-0.765, -0.146, 18.79], [-3.918, -2.878, 18.918], [-1.512, 3.803, 18.754], [-4.677, 1.141, 18.701], [-6.216, -3.33, 20.306], [-3.114, -0.62, 20.324], [-6.98, 0.712, 20.228], [-3.885, 3.366, 20.293], [-0.764, -0.192, 21.786], [-3.866, -2.898, 21.869], [-1.559, 3.866, 21.741], [-4.695, 1.15, 21.792]]}, "structure_relaxed_in_r2scan": {"lattice_angstrom": [[-1.553, 8.069, 0.0], [-6.212, -5.38, 0.0], [-0.008, -0.646, 38.799]], "species": ["Bi", "Bi", "Bi", "Bi", "Pt", "Pt", "Pt", "Pt", "Bi", "Bi", "Bi", "Bi", "N", "N", "N", "N", "N", "N", "N", "Al", "Al", "Al", "Al", "Al", "Al", "Al", "N", "N", "N", "N", "N", "N", "N", "Al", "Al", "Al", "Al", "Al", "Al", "Al", "N", "N", "N", "N", "N", "N", "N", "Al", "Al", "Al", "Al", "Al", "Al", "Al", "N", "N", "N", "N", "N", "N", "N", "Al", "Al", "Al", "Al", "Al", "Al", "Al", "N", "N", "N", "N", "N", "N", "N", "Al", "Al", "Al", "Al", "Al", "Al", "Al", "N", "N", "N", "N", "N", "N", "N", "Al", "Al", "Al", "Al", "Al", "Al", "Al", "N", "N", "N", "N", "N", "N", "N", "Al", "Al", "Al", "Al", "Al", "Al", "Al", "N", "N", "N", "N", "N", "N", "N", "Al", "Al", "Al", "Al", "Al", "Al", "Al", "N", "N", "N", "N", "N", "N", "N", "Al", "Al", "Al", "Al", "Al", "Al", "Al", "Pt", "Pt", "Pt", "Pt", "Pt", "Pt", "Bi", "Bi", "Bi", "Bi", "Pt", "Pt", "Pt", "Bi", "Bi", "Bi", "Bi", "Pt", "Pt", "Pt", "Pt", "Bi", "Bi", "Bi", "Bi", "Pt", "Pt", "Pt", "Pt"], "cartesian_positions_angstrom": [[-2.348, 2.288, -15.495], [-5.472, -0.43, -15.477], [-3.078, 6.272, -15.461], [-6.207, 3.596, -15.422], [-1.563, 4.475, -13.864], [-4.712, 1.79, -13.85], [-0.774, 0.515, -13.893], [-3.849, -2.274, -13.867], [-3.108, -0.006, -12.546], [-6.996, 1.288, -12.316], [-6.286, -2.685, -12.322], [-3.852, 4.069, -12.312], [-3.103, -0.001, -10.278], [-3.153, 5.322, -10.264], [-1.479, 2.672, -10.268], [-6.233, 0.067, -10.265], [-4.619, 2.758, -10.178], [-7.722, 2.618, -10.188], [-4.735, -2.695, -10.182], [-1.531, -0.942, -9.71], [-4.706, -0.896, -9.713], [-3.078, 1.831, -9.71], [-1.55, 4.481, -9.705], [-6.147, 1.827, -9.59], [-4.72, 4.515, -9.585], [-6.207, -3.661, -9.592], [-1.56, -0.909, -7.787], [-4.662, -0.886, -7.787], [-3.09, 1.788, -7.786], [-1.552, 4.481, -7.78], [-6.192, 1.795, -7.708], [-4.67, 4.498, -7.705], [-6.218, -3.608, -7.709], [-3.105, -0.002, -7.19], [-1.554, 2.689, -7.173], [-6.21, -0.005, -7.173], [-3.101, 5.379, -7.172], [-1.558, 8.049, -7.162], [-4.638, 2.692, -7.163], [-4.671, -2.676, -7.163], [-4.663, -2.684, -5.262], [-6.212, -0.006, -5.27], [-3.105, -0.001, -5.281], [-4.65, 2.688, -5.262], [-0.004, -0.008, -5.261], [-1.556, 2.691, -5.27], [-3.1, 5.381, -5.269], [-6.214, -3.588, -4.686], [-1.552, 4.482, -4.68], [-4.658, -0.895, -4.681], [-6.209, 1.79, -4.687], [-1.555, -0.899, -4.68], [-3.103, 1.791, -4.681], [-4.658, 4.485, -4.687], [-6.212, -3.586, -2.781], [-1.553, 4.483, -2.781], [-4.659, -0.897, -2.781], [-6.212, 1.793, -2.781], [-1.553, -0.897, -2.781], [-3.106, 1.793, -2.781], [-4.659, 4.483, -2.781], [-4.659, -2.69, -2.193], [-6.212, 0.0, -2.193], [-3.106, 0.0, -2.193], [-4.659, 2.69, -2.193], [0.0, 0.0, -2.193], [-1.553, 2.69, -2.193], [-3.106, 5.38, -2.193], [-4.659, -2.69, -0.294], [-6.212, 0.0, -0.294], [-3.106, 0.0, -0.294], [-4.659, 2.69, -0.294], [0.0, 0.0, -0.294], [-1.553, 2.69, -0.294], [-3.106, 5.38, -0.294], [-6.212, -3.586, 0.294], [-1.553, 4.483, 0.294], [-4.659, -0.897, 0.294], [-6.212, 1.793, 0.294], [-1.553, -0.897, 0.294], [-3.106, 1.793, 0.294], [-4.659, 4.483, 0.294], [-6.212, -3.586, 2.193], [-1.553, 4.483, 2.193], [-4.659, -0.897, 2.193], [-6.212, 1.793, 2.193], [-1.553, -0.897, 2.193], [-3.106, 1.793, 2.193], [-4.659, 4.483, 2.193], [-4.659, -2.69, 2.781], [-6.212, 0.0, 2.781], [-3.106, 0.0, 2.781], [-4.659, 2.69, 2.781], [0.0, 0.0, 2.781], [-1.553, 2.69, 2.781], [-3.106, 5.38, 2.781], [-4.654, -2.689, 4.688], [-6.209, -0.005, 4.684], [-3.097, -0.003, 4.685], [-4.646, 2.686, 4.685], [0.007, -0.002, 4.683], [-1.546, 2.688, 4.682], [-3.092, 5.376, 4.685], [-6.21, -3.588, 5.266], [-1.543, 4.473, 5.28], [-4.653, -0.891, 5.269], [-6.203, 1.788, 5.258], [-1.544, -0.902, 5.266], [-3.09, 1.789, 5.271], [-4.647, 4.484, 5.256], [-4.64, 4.488, 7.153], [-6.19, 1.788, 7.153], [-6.206, -3.594, 7.17], [-1.536, -0.909, 7.169], [-4.648, -0.883, 7.174], [-3.076, 1.783, 7.18], [-1.534, 4.459, 7.197], [-4.649, -2.687, 7.713], [-4.636, 2.691, 7.719], [-7.74, 2.677, 7.738], [-3.086, 5.37, 7.757], [-3.081, -0.011, 7.762], [-6.206, 0.01, 7.772], [-1.533, 2.667, 7.808], [-4.65, -2.671, 9.592], [-4.602, 2.718, 9.603], [-7.714, 2.657, 9.627], [-3.064, 5.361, 9.666], [-6.217, 0.029, 9.682], [-3.068, -0.028, 9.684], [-1.526, 2.616, 9.774], [-4.668, 4.502, 10.228], [-4.662, -0.881, 10.237], [-1.496, -0.912, 10.288], [-1.52, 4.453, 10.327], [-6.116, -3.646, 10.288], [-6.132, 1.84, 10.307], [-3.15, 1.749, 10.283], [-6.089, 3.705, 12.308], [-3.882, 5.536, 12.487], [-4.743, 1.206, 12.492], [-5.003, -1.638, 12.523], [-0.781, -0.234, 12.668], [-1.552, 4.006, 12.776], [-3.095, -0.45, 14.14], [-3.883, 3.325, 14.149], [-6.997, 0.752, 14.164], [-6.352, -3.356, 14.302], [-3.881, -2.818, 15.571], [-1.588, 3.901, 15.86], [-0.769, -0.225, 15.868], [-6.16, 3.05, 17.291], [-3.21, 5.646, 17.347], [-5.372, -1.097, 17.294], [-2.396, 1.603, 17.28], [-0.784, -0.122, 18.791], [-3.966, -2.876, 18.938], [-1.524, 3.755, 18.774], [-4.681, 1.159, 18.717], [-6.237, -3.366, 20.371], [-3.135, -0.617, 20.349], [-7.008, 0.691, 20.255], [-3.927, 3.349, 20.306], [-0.777, -0.224, 21.843], [-3.877, -2.876, 21.885], [-1.587, 3.857, 21.753], [-4.719, 1.15, 21.83]]}}], "notes_on_the_results": {"notes": ["the search could add or remove atoms at the chemical potentials given, as if from a reservoir, and the interface energy includes what that gained; had the two crystals been their only source, with pure elements left over, the same cells would give 1.97 J/m², or less if those elements reacted in turn"]}, "run_times": ["structure search with the learned potential PET-MAD, 4 runs (142 to 208 atoms): 370 to 700 s each on 16 vCPUs (AMD EPYC, Intel Xeon).", "r²SCAN relaxation in our DFT code, 4 runs (142 to 208 atoms): 192 to 836 s each on 16 vCPUs (Intel Xeon).", "r²SCAN single point in our DFT code (142 atoms): 1,281 s on 16 vCPUs (Intel Xeon).", "r²SCAN single point in our DFT code, 3 runs (167 to 208 atoms): 277 to 419 s each on 16 vCPUs (Intel Xeon)."]}